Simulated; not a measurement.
{"formula": "MgPt5Si", "space_group": "P4/mmm", "property": "Bader charges", "method": {"name": "r²SCAN, with Bader's analysis of the density", "program": "our DFT code", "known_error": "In our tests on over 100 crystals, our DFT code's and VASP's mean charges of an element differed by 0.01 e in the median, and by about 0.3 e at most, in perchlorates, where our DFT code's match a calculation with all the electrons."}, "notes": ["A Bader charge is not an oxidation state: in a salt it's usually smaller, and in an alloy it also counts how the atoms share the space.", "Our own script averages the atoms' charges, and gives any maximum of the density on a bond between two like atoms of a non-metal or metalloid to those atoms.", "Electrons between the atoms, as in an electride, count as an atom's unless the density has a maximum there.", "The values leave out spin–orbit coupling."], "values": {"mean_charges_e": {"Mg": 1.67, "Pt": -0.66, "Si": 1.63}, "mean_basin_volumes_Å3": {"Mg": 5.0, "Pt": 19.1, "Si": 7.3}}, "structure": {"cell": {"a": 3.912, "c": 7.03}, "sites": [["Mg", "1a", 0, 0, 0], ["Pt", "1c", 0.5, 0.5, 0], ["Pt", "4i", 0, 0.5, 0.2914], ["Si", "1d", 0.5, 0.5, 0.5]], "relaxed_in": "r²SCAN", "starting_structure": "a calculated one, made by putting other elements into a structure from the Materials Project or the Crystallography Open Database and relaxing it with the learned potential PET-OMat"}, "ground_state": {"method": "r²SCAN", "program": "our DFT code", "energy_above_hull_meV_per_atom": 11, "magnetic_order": "none"}, "run_times": {"this_property": ["Our DFT code, r²SCAN single point with Bader charges (7 atoms, 810 k-points): 23 s on 4 vCPUs (AMD EPYC)."]}}